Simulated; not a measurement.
{"formula": "CeB6", "space_group": "Pm-3m", "property": "sound speeds, the Debye temperature, and rough estimates of the thermal conductivity", "method": {"name": "Christoffel's equation for sound, starting from the crystal as relaxed in optB86b-vdW", "program": "VASP 6.6.1", "run_in": "optB86b-vdW", "by_quantity": ["Debye temperature, longitudinal speed of sound, transverse speed of sound: optB86b-vdW, from the elastic constants"], "in_general": "The elastic constants, from strained cells in the ground state's own method, give the speeds and the Debye temperature. Cahill's model gives the conductivity of a glass, and Slack's formula a rough one for the crystal, with no scattering calculated and the anharmonicity guessed from Poisson's ratio. In our test on 51 measured crystals, with r²SCAN's elastic constants, Slack's was typically off by a factor of 2.6, either way. The ground state's own program gives the stresses. Our own scripts fit the elastic constants to them, and apply the published formulas."}, "structure": {"cell": {"a": 4.112}, "sites": [["Ce", "1a", 0, 0, 0], ["B", "6f", 0.1981, 0.5, 0.5]], "relaxed_in": "optB86b-vdW", "starting_structure": "a measured one from the Crystallography Open Database"}, "values": {"longitudinal_sound_speed_of_a_polycrystal_in_km/s": 8.29, "shear_sound_speed_of_a_polycrystal_in_km/s": 4.99, "Debye_mean_of_the_sound_speeds_in_km/s": 5.33, "highest_sound_speed_in_any_direction_in_km/s": 9.96, "lowest_sound_speed_in_any_direction_in_km/s": 3.95, "acoustic_impedance_of_a_polycrystal_in_MRayl": 40.6, "Debye_temperature_from_the_elastic_constants_in_K": 739, "least_lattice_thermal_conductivity_at_300_K_by_Cahill's_model_in_W/(m_K)": 1.57, "lattice_thermal_conductivity_at_300_K_by_Slack's_formula_in_W/(m_K)": null}, "notes_on_the_results": {"notes": ["Sound, from the elastic constants by VASP's optB86b-vdW: in a polycrystal 8.29 km/s lengthwise and 4.99 in shear, from a bulk modulus of 174 GPa, a shear modulus of 122 GPa and a density of 4.90 g/cm³. Its acoustic impedance is 40.6 MRayl.", "The three waves' speeds in km/s are 9.96, 3.95 and 3.95 along a. Over all directions they range from 3.95 to 9.96.", "Debye temperature: 739 K, from a mean speed of 5.33 km/s, which is over the single crystal's directions and weights the slowest waves most.", "Cahill's model gives 1.57 W/(m K) at 300 K for the conductivity that its lattice would have as a glass, which is roughly the least that it could have.", "In optB86b-vdW it is a metal, whose electrons carry and scatter heat, so Slack's estimate is left out."]}, "run_times": {"this_calculation": ["The learned potential PET-OMat, finite-difference Hessian to precondition DFT's relaxation, 3 runs (7 atoms): 9 s each on 4 vCPUs (AMD EPYC), summing to 27 s.", "VASP, optB86b-vdW relaxation in a fixed cell for the elastic constants, 3 runs (7 atoms, 17×17×17 k-mesh, spin-polarised): from 86 s (2 steps) to 18 min (3 steps) on 16 vCPUs, summing to 33 min.", "Together these used 8.8 vCPU-hours."]}}